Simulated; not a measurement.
{"formula": "BaY2Se4", "space_group": "Pnma", "property": "large polarons", "method": {"name": "r²SCAN+rVV10, by Fröhlich's model and Feynman's solution of it, from the band masses, the Born charges and the vibrations at Γ, with the response to a field in r²SCAN", "program": "dft", "known_error": "In our tests on six simple semiconductors and halides, the electrons' coupling lay within 20% of the value that follows from measurements in five (listed by Devreese, arXiv:cond-mat/0004497) and was half of it in CuCl (whose measured phonon we took from memory), and holes, edges of d or f bands and compounds of Pb, Bi or Po weren't tested."}, "notes": ["Spin–orbit coupling is left out. Where an edge is made of the levels of Se, other than s levels, it can change that carrier's mass severalfold, and the other values change with the mass.", "Masses are in electron masses, at the polar phonons' energy from each band edge, and α is the Fröhlich coupling. The model leaves out short-range forces, which can trap a carrier whatever its α.", "The remaining notes are on the crystal's structure and ground state.", "The gap in r²SCAN+rVV10 is typically 20 to 30% too narrow, by our tests."], "values": {"electron_frohlich_coupling": 1.53, "electron_polaron_binding_meV": 42, "electron_polaron_mass_m_e": 0.68, "hole_frohlich_coupling": 1.98, "hole_polaron_binding_meV": 55, "hole_polaron_mass_m_e": 1.1, "mean_longitudinal_polar_phonon_meV": 27}, "structure": {"cell": {"a": 12.729, "b": 4.182, "c": 15.1}, "sites": [["Ba", "4c", 0.2408, 0.25, 0.1645], ["Y", "4c", 0.0648, 0.25, 0.3915], ["Y", "4c", 0.0795, 0.25, 0.9003], ["Se", "4c", 0.0855, 0.25, 0.5773], ["Se", "4c", 0.2935, 0.25, 0.8363], ["Se", "4c", 0.3733, 0.25, 0.5253], ["Se", "4c", 0.4762, 0.25, 0.2832]], "relaxed_in": "r²SCAN+rVV10", "starting_structure": "a calculated one from the Materials Project"}, "ground_state": {"method": "r²SCAN+rVV10", "program": "dft", "energy_above_hull_meV_per_atom": 0, "magnetic_order": "none"}, "notes_on_the_results": {"notes": ["ε∞ is 6.17 and ε₀ is 14.2, and 1/ε∞ − 1/ε₀, as a mean over directions, is 0.0918. The longitudinal polar modes that screen most lie between 20 and 30 meV.", "Electrons, at Γ: the conductivity mass is 0.50, and α uses ⟨√m⟩² = 0.54. Summed over the polar modes, α is 1.53, and with a mean phonon of 27 meV the length √(ħ/2mω) is 16.3 Å. The polaron is bound by 41.7 meV, and its mass is 0.68. With the band's anisotropy, the coupling adds to the polaron's mass, to first order, as α = 1.69 would in a round band. By direction and band, the masses run from about 0.28 to 1.1 or more, so one mass stands for them only roughly.", "Holes, at Γ: the conductivity mass is 0.67, and α uses ⟨√m⟩² = 0.92. Summed over the polar modes, α is 1.98, and with a mean phonon of 27 meV the length √(ħ/2mω) is 12.3 Å. The polaron is bound by 55.3 meV, and its mass is 1.1. With the band's anisotropy, the coupling adds to the polaron's mass, to first order, as α = 2.78 would in a round band. By direction and band, the masses run from about 0.26 to 3.1 or more, so one mass stands for them only roughly.", "Each band within 0.12 eV of an edge is calculated out to 0.4 Å⁻¹ from it, and interpolated smoothly between the calculated directions. The conductivity mass is from the carriers' mean squared speed in those bands, by Boltzmann's weights. Their kT is set to two fifths of the phonons' energy, so that a parabolic band's current would be carried at that energy.", "For the coupling and the range of masses, a band is taken as a parabola in each direction, which understates α and the polaron's mass where it flattens further out. Where it doesn't reach the phonons' energy, the parabola is fitted where it comes nearest to that, and is rough. In the coupling, a split-off band counts by its Boltzmann factor at 300 K, or is left out if it's over 0.04 eV away and flat in some direction. A polaron's mass is the conductivity mass times the factor that Feynman's whole solution gives for the ellipsoid that best fits its band."]}, "run_times": {"this_property": ["r²SCAN+rVV10 finite-difference Γ-point phonons with their ground state (28 atoms, 24 k-points): 5.6 min on 16 vCPUs (AMD EPYC).", "r²SCAN DFPT permittivity and Born charges with their ground state (28 atoms, 24 k-points, further k-points of its own for the field's response): 1.7 min on 16 vCPUs (AMD EPYC).", "r²SCAN+rVV10 single point with band energies (28 atoms, 12 k-points, bands at 56 k-points): 36 s on 16 vCPUs (AMD EPYC).", "Together these used 2.1 vCPU-hours."]}}